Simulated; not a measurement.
{"series": "addition to dangling bonds, as the reaction changes (crystal: diamond; face: (001)-2×1; cover of the other sites: H; at the two atoms of one dimer (bare C and bare C))", "what_changes": "the reaction", "about": "These values are gathered from the members' own records, and the series may have further members that aren't given here. A pair of members is compared in the methods that have both. The methods disagree on it if two put it in opposite orders, each by more than any stated margin, and it's otherwise too close to tell if one is within that margin. Signs are counted likewise. A percentage is null where the mean size is within the margin. Agreement between methods doesn't show that they're right.", "quantities": [{"quantity": "the largest rise on the whole way from the reactants to the products, any desorption included, in eV", "methods_and_checks": [{"for": ["C₂H₂(g) → C₂H₂*"], "about": "Plane-wave PAW DFT on slabs in the DFT code, with no zero-point terms. A learned potential proposed the structures, r²SCAN+rVV10 converged them, and any other method is a single point on those. This sort of step missed our check against measurements. Against the measured activation energy of acetylene's sticking on Si(001), with zero-point terms added and the lowest of our mechanisms, r²SCAN+rVV10 was 0.50 eV too low (311% of its size). On the same structures the error was 0.48 eV (302%) in HSE06-D3(BJ), 0.41 eV (255%) in rev-vdW-DF2, 0.01 eV (6%) in RPBE. An apparent activation energy of sticking is only a rough measure of the saddle's energy from the gas. RPBE has no dispersion term, so can put a state that dispersion binds, as it does a large adsorbed molecule, far too high. The methods' agreement is therefore also counted without it."}, {"for": ["C₂H₄(g) → C₂H₄*", "SiH₂(g) → SiH₂*"], "about": "Plane-wave PAW DFT on slabs in the DFT code, with no zero-point terms. A learned potential proposed the structures, r²SCAN+rVV10 converged them, and any other method is a single point on those. This sort of step missed our check against measurements. Against the measured activation energy of acetylene's sticking on Si(001), with zero-point terms added and the lowest of our mechanisms, r²SCAN+rVV10 was 0.50 eV too low (311% of its size). On the same structures the error was 0.48 eV (302%) in HSE06-D3(BJ), 0.41 eV (255%) in rev-vdW-DF2, 0.01 eV (6%) in RPBE. An apparent activation energy of sticking is only a rough measure of the saddle's energy from the gas. RPBE has no dispersion term, so can put a state that dispersion binds, as it does a large adsorbed molecule, far too high. The methods' agreement is therefore also counted without it. A value “on a cluster” is a hybrid's on the slab, corrected to the named method on a cluster that is cut from it, and so isn't independent of that hybrid's."}], "members": [{"member": "C₂H₂(g) → C₂H₂*", "note": "No path was found."}, {"member": "C₂H₄(g) → C₂H₄*", "r²SCAN+rVV10": 1.56, "CCSD(T) on a cluster": 1.89, "HSE06-D3(BJ)": 1.65, "rev-vdW-DF2": 1.57, "RPBE": 2.21, "ωB97M-V": 1.82}, {"member": "SiH₂(g) → SiH₂*", "note": "No saddle was found. Its own record lists a doubt.", "r²SCAN+rVV10": 0.0}]}, {"quantity": "the adsorption energy, in eV", "methods_and_checks": [{"for": ["C₂H₂(g) → C₂H₂*"], "about": "Plane-wave PAW DFT on slabs in the DFT code, with no zero-point terms. A learned potential proposed the structures, r²SCAN+rVV10 converged them, and any other method is a single point on those. This sort of step missed our check against measurements. Against the measured activation energy of acetylene's sticking on Si(001), with zero-point terms added and the lowest of our mechanisms, r²SCAN+rVV10 was 0.50 eV too low (311% of its size). On the same structures the error was 0.48 eV (302%) in HSE06-D3(BJ), 0.41 eV (255%) in rev-vdW-DF2, 0.01 eV (6%) in RPBE. An apparent activation energy of sticking is only a rough measure of the saddle's energy from the gas. RPBE has no dispersion term, so can put a state that dispersion binds, as it does a large adsorbed molecule, far too high. The methods' agreement is therefore also counted without it."}, {"for": ["C₂H₄(g) → C₂H₄*"], "about": "Plane-wave PAW DFT on slabs in the DFT code, with no zero-point terms. A learned potential proposed the structures, r²SCAN+rVV10 converged them, and any other method is a single point on those. This sort of step missed our check against measurements. Against the measured activation energy of acetylene's sticking on Si(001), with zero-point terms added and the lowest of our mechanisms, r²SCAN+rVV10 was 0.50 eV too low (311% of its size). On the same structures the error was 0.48 eV (302%) in HSE06-D3(BJ), 0.41 eV (255%) in rev-vdW-DF2, 0.01 eV (6%) in RPBE. An apparent activation energy of sticking is only a rough measure of the saddle's energy from the gas. RPBE has no dispersion term, so can put a state that dispersion binds, as it does a large adsorbed molecule, far too high. The methods' agreement is therefore also counted without it. A value “on a cluster” is a hybrid's on the slab, corrected to the named method on a cluster that is cut from it, and so isn't independent of that hybrid's."}], "members": [{"member": "C₂H₂(g) → C₂H₂*", "r²SCAN+rVV10": -0.23, "HSE06-D3(BJ)": -0.26, "rev-vdW-DF2": -0.22, "RPBE": 0.01, "ωB97M-V": -0.25}, {"member": "C₂H₄(g) → C₂H₄*", "r²SCAN+rVV10": -0.21, "CCSD(T) on a cluster": -0.24, "HSE06-D3(BJ)": -0.23, "rev-vdW-DF2": -0.19, "RPBE": 0.1, "ωB97M-V": -0.25}], "agreement": {"margin": 0.03, "all methods but RPBE and CCSD(T) on a cluster": {"on_each_member's_sign": {"agree": 2, "disagree": 0}, "on_each_pair's_order": {"agree": 0, "disagree": 0, "too_close_to_tell": 1}}, "all methods": {"on_each_member's_sign": {"agree": 0, "disagree": 1, "too_close_to_tell": 1}, "on_each_pair's_order": {"agree": 0, "disagree": 0, "too_close_to_tell": 1}}, "HSE06-D3(BJ) against r²SCAN+rVV10": {"on_each_member's_sign": {"agree": 2, "disagree": 0}, "on_each_pair's_order": {"agree": 0, "disagree": 0, "too_close_to_tell": 1}, "mean_difference": -0.025, "mean_absolute_difference_as_percent_of_the_mean_size": 11.4, "mean_absolute_difference_in_changes_between_members_as_percent_of_their_mean_size": null}, "rev-vdW-DF2 against r²SCAN+rVV10": {"on_each_member's_sign": {"agree": 2, "disagree": 0}, "on_each_pair's_order": {"agree": 0, "disagree": 0, "too_close_to_tell": 1}, "mean_difference": 0.015, "mean_absolute_difference_as_percent_of_the_mean_size": 6.8, "mean_absolute_difference_in_changes_between_members_as_percent_of_their_mean_size": null}, "ωB97M-V against r²SCAN+rVV10": {"on_each_member's_sign": {"agree": 2, "disagree": 0}, "on_each_pair's_order": {"agree": 0, "disagree": 0, "too_close_to_tell": 1}, "mean_difference": -0.03, "mean_absolute_difference_as_percent_of_the_mean_size": 13.6, "mean_absolute_difference_in_changes_between_members_as_percent_of_their_mean_size": null}, "RPBE against r²SCAN+rVV10": {"on_each_member's_sign": {"agree": 0, "disagree": 1, "too_close_to_tell": 1}, "on_each_pair's_order": {"agree": 0, "disagree": 0, "too_close_to_tell": 1}, "mean_difference": 0.275, "mean_absolute_difference_as_percent_of_the_mean_size": 125.0, "mean_absolute_difference_in_changes_between_members_as_percent_of_their_mean_size": null}}}, {"quantity": "the reaction energy, in eV", "methods_and_checks": [{"for": ["C₂H₂(g) → C₂H₂*"], "about": "Plane-wave PAW DFT on slabs in the DFT code, with no zero-point terms. A learned potential proposed the structures, r²SCAN+rVV10 converged them, and any other method is a single point on those. This sort of step missed our check against measurements. Against the measured activation energy of acetylene's sticking on Si(001), with zero-point terms added and the lowest of our mechanisms, r²SCAN+rVV10 was 0.50 eV too low (311% of its size). On the same structures the error was 0.48 eV (302%) in HSE06-D3(BJ), 0.41 eV (255%) in rev-vdW-DF2, 0.01 eV (6%) in RPBE. An apparent activation energy of sticking is only a rough measure of the saddle's energy from the gas. RPBE has no dispersion term, so can put a state that dispersion binds, as it does a large adsorbed molecule, far too high. The methods' agreement is therefore also counted without it."}, {"for": ["C₂H₄(g) → C₂H₄*", "SiH₂(g) → SiH₂*"], "about": "Plane-wave PAW DFT on slabs in the DFT code, with no zero-point terms. A learned potential proposed the structures, r²SCAN+rVV10 converged them, and any other method is a single point on those. This sort of step missed our check against measurements. Against the measured activation energy of acetylene's sticking on Si(001), with zero-point terms added and the lowest of our mechanisms, r²SCAN+rVV10 was 0.50 eV too low (311% of its size). On the same structures the error was 0.48 eV (302%) in HSE06-D3(BJ), 0.41 eV (255%) in rev-vdW-DF2, 0.01 eV (6%) in RPBE. An apparent activation energy of sticking is only a rough measure of the saddle's energy from the gas. RPBE has no dispersion term, so can put a state that dispersion binds, as it does a large adsorbed molecule, far too high. The methods' agreement is therefore also counted without it. A value “on a cluster” is a hybrid's on the slab, corrected to the named method on a cluster that is cut from it, and so isn't independent of that hybrid's."}], "members": [{"member": "C₂H₂(g) → C₂H₂*", "r²SCAN+rVV10": -3.76, "HSE06-D3(BJ)": -3.99, "rev-vdW-DF2": -3.59, "RPBE": -2.89, "ωB97M-V": -3.81}, {"member": "C₂H₄(g) → C₂H₄*", "r²SCAN+rVV10": -3.18, "CCSD(T) on a cluster": -3.11, "HSE06-D3(BJ)": -3.39, "rev-vdW-DF2": -3.0, "RPBE": -2.15, "ωB97M-V": -3.33}, {"member": "SiH₂(g) → SiH₂*", "note": "Its own record lists a doubt.", "r²SCAN+rVV10": -4.2, "CCSD(T) on a cluster": -3.92, "HSE06-D3(BJ)": -4.24, "rev-vdW-DF2": -3.81, "RPBE": -3.19, "ωB97M-V": -4.04}], "agreement": {"margin": 0.03, "all methods but RPBE and CCSD(T) on a cluster": {"on_each_member's_sign": {"agree": 3, "disagree": 0}, "on_each_pair's_order": {"agree": 3, "disagree": 0}}, "all methods": {"on_each_member's_sign": {"agree": 3, "disagree": 0}, "on_each_pair's_order": {"agree": 3, "disagree": 0}}, "HSE06-D3(BJ) against r²SCAN+rVV10": {"on_each_member's_sign": {"agree": 3, "disagree": 0}, "on_each_pair's_order": {"agree": 3, "disagree": 0}, "mean_difference": -0.16, "mean_absolute_difference_as_percent_of_the_mean_size": 4.3, "mean_absolute_difference_in_changes_between_members_as_percent_of_their_mean_size": 18.6}, "rev-vdW-DF2 against r²SCAN+rVV10": {"on_each_member's_sign": {"agree": 3, "disagree": 0}, "on_each_pair's_order": {"agree": 3, "disagree": 0}, "mean_difference": 0.247, "mean_absolute_difference_as_percent_of_the_mean_size": 6.6, "mean_absolute_difference_in_changes_between_members_as_percent_of_their_mean_size": 21.6}, "ωB97M-V against r²SCAN+rVV10": {"on_each_member's_sign": {"agree": 3, "disagree": 0}, "on_each_pair's_order": {"agree": 3, "disagree": 0}, "mean_difference": -0.0133, "mean_absolute_difference_as_percent_of_the_mean_size": 3.2, "mean_absolute_difference_in_changes_between_members_as_percent_of_their_mean_size": 30.4}, "RPBE against r²SCAN+rVV10": {"on_each_member's_sign": {"agree": 3, "disagree": 0}, "on_each_pair's_order": {"agree": 3, "disagree": 0}, "mean_difference": 0.97, "mean_absolute_difference_as_percent_of_the_mean_size": 26.1, "mean_absolute_difference_in_changes_between_members_as_percent_of_their_mean_size": 15.7}, "CCSD(T) on a cluster against r²SCAN+rVV10": {"on_each_member's_sign": {"agree": 2, "disagree": 0}, "on_each_pair's_order": {"agree": 1, "disagree": 0}, "mean_difference": 0.175, "mean_absolute_difference_as_percent_of_the_mean_size": 4.7, "mean_absolute_difference_in_changes_between_members_as_percent_of_their_mean_size": 20.6}}}]}